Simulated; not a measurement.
{"formula": "Sc3SiN2", "space_group": "P6_3/mmc", "property": "optical response and colour of a metal", "method": {"name": "r²SCAN", "program": "dft", "known_error": "In our tests on 21 metals, its reflectance near 633 nm missed the measured one by 4 percentage points in the median, but by 19 to 28 in copper, TiN and AuAl₂, and in an earlier test by 38 in VN."}, "notes": ["The spectrum is that of independent particles, without local fields or spin–orbit coupling. The free electrons' damping isn't calculated, but taken as 0.1 eV. The transitions between bands are smeared by 0.1 eV, and their lifetimes, which would smooth peaks and dips, are left out.", "A reflectance is a flat surface's at normal incidence, and the colour is that of its mirror reflection in daylight. They and ε are means over polarisations. The film is free-standing and has that mean ε, and the sunlight is AM1.5G. The sphere is far smaller than the wavelength, and a value for a range is a mean over photon energy.", "The lowest plasmon is taken as the first energy at which ε₁ rises through zero with an ε₂ under 2, or under 5 if that zero is sharp. The strongest peak of energy loss can lie far higher. Over 8 eV ε₁ often grazes zero, so the plasmon can be many eV wide, and another zero could have counted. Its energy hasn't been tested against measurement."], "values": {"unscreened_plasma_energy_of_free_electrons_eV": 3.6, "least_unscreened_plasma_energy_over_polarisations_eV": 1.61, "polarisation_of_plasmon_and_onset": "across c", "lowest_plasmon_eV": 13.95, "interband_onset_eV": null, "reflectance_percent": {"450 nm": 43, "550 nm": 45, "633 nm": 49, "650 nm": 51}, "permittivity_at_633_nm": {"ε1": -2.0, "ε2": 12}, "interband_ε2": {"0.5 eV": 27, "0.75 eV": 25, "1 eV": 24, "1.25 eV": 25, "1.5 eV": 20, "2 eV": 12, "3 eV": 6.9, "5 eV": 7.1}, "plasmonic_quality_−ε1/ε2_at_633_nm": 0.16, "colour_CIELAB": {"L*": 74, "a*": 0, "b*": 4, "C*": 4}, "sunlight_absorbed_by_an_opaque_piece_percent": 48, "daylight_through_a_10_nm_film_percent": 37, "width_of_hyperbolic_range_eV": 0.0, "absorption_of_a_small_sphere_in_water_um2_per_um3": {"400 to 700 nm": 23, "700 to 1350 nm": 5.8}, "mean_interband_ε2_from_800_to_2500_nm": 24}, "structure": {"cell": {"a": 3.205, "c": 18.605}, "sites": [["Sc", "2a", 0, 0, 0], ["Sc", "4f", "1/3", "2/3", 0.1347], ["Si", "2b", 0, 0, 0.25], ["N", "4f", "1/3", "2/3", 0.5714]], "relaxed_in": "r²SCAN", "starting_structure": "a calculated one from the Open Quantum Materials Database"}, "ground_state": {"method": "r²SCAN", "program": "dft", "energy_above_hull_meV_per_atom": 98, "magnetic_order": "none"}, "notes_on_the_results": {"notes": ["The free electrons' plasma energy is 3.60 eV (4.3 across c and 1.6 along c). The plasmon is given for light polarised across c, where the crystal conducts best. That polarisation's ε₁ first rises through zero at 3.24 eV, but with an ε₂ of 6.3 that is too damped to count as a plasmon. The lowest zero that is sharp, or has little loss, is the plasmon at 13.95 eV.", "Up to 8 eV, the mean ε₂ of the transitions between bands has a local peak of 7.7 at 6.1 eV. For light polarised across c, the ε₂ of the transitions between bands is already over 1 at 0.3 eV, the lowest energy that is looked at, so no onset is given. A clear window, in which it stays under 1 just above the plasmon, is looked for only where the plasmon lies under 5 eV.", "At 633 nm, by axis, ε is −4.3 + 13i across c and 2.6 + 11i along c. Depending on the polarisation, it reflects 54% across c and 39% along c, a contrast of 15 points.", "Between 0.5 and 5 eV, a small sphere of it in water absorbs with its most prominent peak at 4.60 eV, where its cross-section for each volume is 44 μm² per μm³ and ε is 0.98 + 6.1i for the polarisation that absorbs most. The sphere's plasmon needs ε₁ near −3.5 and a small ε₂.", "From 0.3 eV, the lowest energy that is looked at, to 3.24 eV, ε₁ is negative for one polarisation and positive for another, and that is the widest of several such stretches. But to count as hyperbolic it has to be larger in size than ε₂ in both, and no such range is 0.05 eV wide. Within that stretch it comes nearest at 0.57 eV, where ε is −28 + 39i across c and 15 + 20i along c."]}, "run_times": {"this_property": ["r²SCAN single point with independent-particle optics (12 atoms, 588 k-points, 82 empty bands): 28 min on 4 vCPUs (AMD EPYC)."]}}